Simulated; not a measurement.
{"formula": "CoPdPt", "space_group": "Cmcm", "property": "Bader charges", "method": {"name": "r²SCAN, with Bader's analysis of the density", "program": "our DFT code", "known_error": "In our tests on over 100 crystals, our DFT code's and VASP's mean charges of an element differed by 0.01 e in the median, and by about 0.3 e at most, in perchlorates, where our DFT code's match a calculation with all the electrons."}, "notes": ["A Bader charge is not an oxidation state: in a salt it's usually smaller, and in an alloy it also counts how the atoms share the space.", "Our own script averages the atoms' charges, and gives any maximum of the density on a bond between two like atoms of a non-metal or metalloid to those atoms.", "Electrons between the atoms, as in an electride, count as an atom's unless the density has a maximum there.", "The values leave out spin–orbit coupling.", "The remaining notes are on the crystal's structure and ground state.", "r²SCAN can give a metal moments that are too large, or that the real one lacks, and can choose the wrong order."], "values": {"mean_charges_e": {"Co": 0.53, "Pd": -0.02, "Pt": -0.5}, "mean_basin_volumes_Å3": {"Co": 9.8, "Pd": 14.8, "Pt": 17.1}}, "structure": {"cell": {"a": 2.701, "b": 15.324, "c": 4.022}, "sites": [["Co", "4c", 0, 0.0412, 0.25], ["Pd", "4c", 0, 0.2051, 0.25], ["Pt", "4c", 0, 0.3927, 0.25]], "relaxed_in": "r²SCAN", "starting_structure": "a calculated one from the Alexandria database"}, "ground_state": {"method": "r²SCAN", "program": "our DFT code", "energy_above_hull_meV_per_atom": 0, "magnetic_order": "ferromagnetic"}, "run_times": {"this_property": ["Our DFT code, r²SCAN single point with Bader charges (6 atoms, 1,188 k-points, spin-polarised): 31 s on 16 vCPUs (AMD EPYC)."]}}